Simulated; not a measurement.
{"formula": "Cu2AgZn2Ga2", "space_group": "C2/m", "property": "Bader charges", "method": {"name": "r²SCAN, with Bader's analysis of the density", "program": "our DFT code", "known_error": "In our tests on over 100 crystals, our DFT code's and VASP's mean charges of an element differed by 0.01 e in the median, and by about 0.3 e at most, in perchlorates, where our DFT code's match a calculation with all the electrons."}, "notes": ["A Bader charge is not an oxidation state: in a salt it's usually smaller, and in an alloy it also counts how the atoms share the space.", "Our own script averages the atoms' charges, and gives any maximum of the density on a bond between two like atoms of a non-metal or metalloid to those atoms.", "Electrons between the atoms, as in an electride, count as an atom's unless the density has a maximum there."], "caution": "The crystal's structure or ground state is in some doubt; see the notes after the results.", "structure": {"cell": {"a": 8.804, "b": 3.284, "c": 6.967, "beta": 91.05}, "sites": [["Cu", "4i", 0.1514, 0, 0.4318], ["Ag", "2a", 0, 0, 0], ["Zn", "4i", 0.4427, 0, 0.3201], ["Ga", "4i", 0.2751, 0, 0.8319]], "relaxed_in": "r²SCAN", "starting_structure": "a calculated one from the Alexandria database"}, "values": {"mean_charges_e": {"Cu": -0.17, "Ag": -0.28, "Zn": 0.18, "Ga": 0.12}, "mean_basin_volumes_Å3": {"Cu": 13.0, "Ag": 18.1, "Zn": 13.0, "Ga": 15.3}}, "ground_state": {"method": "r²SCAN", "program": "our DFT code", "energy_above_hull_meV_per_atom": 106, "magnetic_order": "none"}, "notes_on_the_results": {"notes": ["The remaining notes are on the crystal's structure and ground state.", "The crystal's relaxation moved far from the starting structure."]}, "run_times": {"this_property": ["Our DFT code, r²SCAN single point with Bader charges (7 atoms, 864 k-points): 73 s on 4 vCPUs (Intel Xeon)."]}}